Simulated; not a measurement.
{"formula": "RaGa2SiSe6", "space_group": "P1", "property": "relaxed structure and formation energy", "method": {"name": "r²SCAN+rVV10", "program": "dft", "known_error": "On compounds with a large volume per atom in our tests, it missed measured formation enthalpies by 0.06 eV per atom and volumes by 1.7% on average."}, "notes": ["A learned potential took the relaxation's first steps, and DFT finished it. No distortion of lower symmetry was looked for, except any that an order of spins or orbitals brings, so the crystal may be unstable against one.", "The values with spin–orbit coupling rest on a further run, with no atom moved. All the others leave it out.", "The hull is built from a list of measured and predicted phases of these elements, in the same method. Most of those were relaxed by a learned potential and then loosely by DFT, which in a few left the potential's cell as it was.", "A label such as Ga1 counts that element's sites, in the structure's order.", "The formation energy is relative to bcc Ra, α-Ga, diamond Si and trigonal Se.", "Our list of phases has no other structure of this formula, so none was compared.", "Nearly all the compounds of Ra from which the hull is built are copies of like elements' compounds, so a missing competing phase is likelier than usual.", "Radium has no stable isotope, so this crystal is radioactive.", "The gap in r²SCAN+rVV10 is typically 20 to 30% too narrow, by our tests."], "values": {"formation_energy_eV_per_atom": -1.055, "energy_above_hull_meV_per_atom": 0, "cohesive_energy_eV_per_atom": 3.93, "band_gap_eV": 2.66, "gap_is_direct": false, "least_direct_gap_eV": 2.8, "density_g_per_cm3": 5.4, "volume_Å3_per_atom": 26.65, "magnetic_order": "none", "formation_energy_with_spin_orbit_eV_per_atom": -1.052, "band_gap_with_spin_orbit_eV": 2.59, "least_direct_gap_with_spin_orbit_eV": 2.71, "dimensions_of_bonding": 3, "is_polar": true, "nearest_neighbours_Å": {"Si–Se": 2.27, "Ga–Se": 2.37, "Ra–Se": 3.59}, "neighbours": {"Ra": "12 Se at 3.59 to 4.10 Å [RaSe₁₂ cuboctahedron]", "Ga1 and Ga2": "4 Se at 2.37 to 2.45 Å [GaSe₄ tetrahedron, angles 101 to 118°]", "Si": "4 Se (2 at 2.27, 1 at 2.28 and 1 at 2.29 Å) [SiSe₄ tetrahedron, angles 103 to 117°]", "Se1, Se2 and Se3": "1 Si at 2.27 to 2.29 Å, 1 Ga at 2.43 to 2.45 Å (Si–Se–Ga 104 to 107°) and 2 Ra at 3.64 to 3.90 Å", "Se4 and Se6": "2 Ga at 2.37 to 2.39 Å (102 to 106° apart) and 2 Ra at 3.64 to 3.67 Å", "Se5": "1 Si at 2.27 Å, 1 Ga at 2.42 Å (Si–Se–Ga 104°) and 2 Ra at 3.59 and 4.10 Å"}, "shortest_distances_of_other_pairs_Å": {"Ga–Ga": 3.69, "Ga–Si": 3.7}, "lowest_mixture_of_other_formulas": [{"formula": "RaGa4Se7", "space_group": "Pc", "share_of_atoms": 0.6, "formation_energy_eV_per_atom": -1.034, "structure_is_by_analogy": true}, {"formula": "SiSe2", "space_group": "P2_1/c", "share_of_atoms": 0.225, "formation_energy_eV_per_atom": -0.504, "structure_is_by_analogy": true}, {"formula": "Ra2SiSe4", "space_group": "P2_1/m", "share_of_atoms": 0.175, "formation_energy_eV_per_atom": -1.668, "structure_is_by_analogy": true}], "energy_above_that_mixture_meV_per_atom": -29}, "structure": {"cell": {"a": 6.469, "b": 6.555, "c": 6.663, "alpha": 99.41, "beta": 102.92, "gamma": 98.6}, "sites": [["Ra", "1a", 0, 0, 0], ["Ga", "1a", 0.5369, 0.3887, 0.8216], ["Ga", "1a", 0.7994, 0.5313, 0.4129], ["Si", "1a", 0.3824, 0.8157, 0.5526], ["Se", "1a", 0.1262, 0.5891, 0.2867], ["Se", "1a", 0.2491, 0.1206, 0.5759], ["Se", "1a", 0.4342, 0.7308, 0.8752], ["Se", "1a", 0.5723, 0.2556, 0.1388], ["Se", "1a", 0.6986, 0.8729, 0.4579], ["Se", "1a", 0.8822, 0.4432, 0.7511]], "relaxed_in": "r²SCAN+rVV10", "before_relaxation": {"source": "a guess, made by putting other elements into another crystal's structure, with its cell estimated from like compounds, by learned potentials and a fit to DFT's volumes", "space_group": "P1", "cell": {"a": 6.547, "b": 6.627, "c": 6.738, "alpha": 99.56, "beta": 102.62, "gamma": 98.61}, "sites": [["Ra", "1a", 0, 0, 0], ["Ga", "1a", 0.5536, 0.3945, 0.8202], ["Ga", "1a", 0.8174, 0.5391, 0.4112], ["Si", "1a", 0.3991, 0.8221, 0.5506], ["Se", "1a", 0.1446, 0.5957, 0.2888], ["Se", "1a", 0.2707, 0.1262, 0.5776], ["Se", "1a", 0.4439, 0.7315, 0.8675], ["Se", "1a", 0.588, 0.2689, 0.1384], ["Se", "1a", 0.7148, 0.8777, 0.4574], ["Se", "1a", 0.8945, 0.4473, 0.7455]]}}, "notes_on_the_results": {"notes": ["Through its 12 Se, Ra shares edges with 6 Ra, 6 Ga and 3 Si, and corners with 4 Ga and 2 Si. Through its 4 Se, each Ga shares edges with 3 Ra, and corners with 2 Ra, 2 Ga (Ga–Se–Ga 102 to 106°) and 2 Si. Through its 4 Se, Si shares edges with 3 Ra, and corners with 2 Ra and 4 Ga.", "The SiSe₂ in the mixture lies 15 meV per atom below a measured form, which is in space group Ibam (COD 2107125).", "The relaxed crystal is itself among the listed phases, one built by analogy with a form of BaGa₂SiSe₆.", "No moments survive from a start with parallel spins.", "The band gap is indirect, from a point near k = (0.26, 0.29, 0.24) to the zone-boundary point k = (0, 0.5, −0.5). The least direct gap lies at Γ. Here k is in the reciprocal axes of the conventional cell."]}, "run_times": {"relaxation_and_ground_state": ["The learned potential PET-MAD, first guess at the structure, which DFT may not use (10 atoms): 9 s on 4 vCPUs (Intel Xeon).", "r²SCAN+rVV10 single point, 2 runs (10 atoms): 33 s (168 k-points) and 67 s (36 k-points, spin-polarised) on 16 vCPUs (Intel Xeon).", "r²SCAN+rVV10 single point (10 atoms, 3×3×3 k-mesh): 55 s on 4 vCPUs (Intel Xeon).", "r²SCAN+rVV10 relaxation (10 atoms, 36 k-points, 7 steps): 48 s on 16 vCPUs (AMD EPYC).", "r²SCAN+rVV10 single point with band energies, 3 runs (10 atoms, 48 k-points): from 27 s (bands at 30 k-points) to 51 s (bands at 155 k-points) on 16 vCPUs (Intel Xeon), summing to 2.0 min.", "r²SCAN+rVV10+SOC single point with band energies (10 atoms, 3×3×3 k-mesh, bands at 13 k-points): 1.7 min on 16 vCPUs (Intel Xeon).", "Together these used 1.7 vCPU-hours."]}}